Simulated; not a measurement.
{"material": "amorphous SiO₂/largely crystalline HfO₂ with an oxide layer of Gd, at 3.6×10¹⁴ cations/cm²", "family": "thinner and thicker dipole layers between amorphous silica and largely crystalline hafnia", "design": {"dopant": "Gd", "codopant": null, "share": 50, "cations": 4}, "added_cations_1e14_per_cm2": {"Gd": 3.63}, "method": "Learned potentials made this structure. NEP89 quenched the two films, and PET-MAD relaxed them, and then, with every mass set to 25 u, melted the middle of the stack at 5000 K, held it at 3200 K for 4.5 ps, cooled it to 1400 K in 9 ps and then to 100 K, and relaxed it. r²SCAN in VASP at 420 eV (PAW, Γ point, dipole correction) then relaxed it for up to 12 steps, towards 0.12 eV/Å. Atoms tagged 0 stayed where the potentials put them, and those tagged 2 moved as one body. A threshold shift is the vacuum step of a blank, which is the same stack with a layer of HfO₂, less this stack's. The learned potential is poor for open 4f shells, so it melted Y in place of Gd, and only the DFT relaxation tells the two apart. There Gd is trivalent, with its 4f electrons held in the core, so their levels are left out of the gap. Our DFT code has no PAW file of Eu, Gd or Yb with 4f in the core, so VASP calculated these cells. The undoped ones are our DFT code's. The blank's layer has as many cations as this one. What HSE06 adds to the blank is taken from a blank with eight. No cell was tested for whether bonds still join the silica to the hafnia.", "check_against_measurements": "At this dose the method failed its check. With La, Al and Y, mean shifts from the blank were 0.165 V off, where predicting no shift gives 0.166, though the three came out in the measured order. From the stack with no layer, which wasn't the check's zero, they were 0.05 V off. The measured values were interpolated or scaled from other doses, and the other elements and quantities are unchecked at this one. Measured with Gd alone, in other stacks: about −0.35 V from a cap of unknown dose, though +0.11 V without the gate's silicon overlayer (Caraveo-Frescas et al., Applied Physics Letters, 2012).", "limits": "There is no silicon channel, gate metal or fixed charge, and the layer was put at the interface by hand. The potentials have no explicit long-range electrostatics. PET-MAD's energies favour large dipoles more than r²SCAN's do, so it probably exaggerates differences between layers. The slab's free faces can set its gap. The melt's height is fixed by an assumed volume for each oxide, which the added thickness mostly repeats.", "note": "This is one small glass. Its step scatters from glass to glass by 0.6 to 1.2 V, depending on the layer, so only the mean of many is a prediction. A state's shares are of its weight inside VASP's PAW spheres, and another division would give other shares.", "zero_of_the_shifts": "The blank only adds HfO₂ to HfO₂, which should shift nothing, yet its vacuum step lies 0.21 ± 0.05 V from that of the stack with no layer, for an unknown cause. So the zero of these shifts is unsure by about that much, and those from the blank were mostly more negative than the measured ones.", "threshold_shift_of_all_cells_V": {"mean": -0.266, "standard_error": 0.08, "cells": 127, "mean_from_the_stack_with_no_layer": -0.051}, "r2SCAN": {"vacuum_step_hafnia_less_silica_eV": -1.575, "slab_gap_eV": 4.184, "highest_filled_state_shares": {"O": 0.89, "Si": 0.0, "Hf": 0.08, "Gd": 0.02}, "lowest_empty_state_shares": {"O": 0.14, "Si": 0.0, "Hf": 0.86, "Gd": 0.0}, "threshold_shift_V": 0.303, "largest_force_left_eV_per_angstrom": 0.059, "dopants": {"Gd": {"effective_coordination_number": 4.68, "oxygen_bond_angstrom": 2.246, "share_of_its_oxygens_on_Si": 0.5, "share_of_its_oxygens_on_Hf": 0.5}}, "Si_O_Si_bridges": 43, "oxygens_on_one_Si": 10, "O_O_bonds": 0}, "structure_from_the_learned_potentials": {"cell_angstrom": [10.5, 10.5, 28.0], "elements": "O Si O O O Si Si Si Si O O Si O O O O Si O O O O O O Si O Si O O O O O Si O O O O Si O O Si O O Si O Si Si O O O Si Si Si Si O Si Si O Si O O O Si Si O O O O O O O O O O Hf O O O Hf Hf Hf O O O Hf O O O O Hf Hf Hf Hf O Hf Hf O O O O O Hf Hf O O O Hf Hf Hf O O O O O O O Hf O O O O O O O Hf O O Hf Hf Hf O O Hf O O O O Hf O O O O O O Hf Gd Gd O Gd O O O Gd O O", "tags": "1001110111111100000110001101011101111010101110000101000111010000011100012222111221212111111121221122212122212222111211122112121221112211221122121111111111", "positions_angstrom": [[2.915, 9.017, 11.947], [4.524, 10.298, 5.826], [1.972, 4.996, 6.372], [3.063, 10.291, 9.781], [5.921, 7.874, 15.427], [5.58, 2.401, 13.854], [3.104, 3.962, 6.942], [4.206, 8.125, 12.392], [5.672, 7.367, 9.84], [1.071, 8.311, 10.199], [0.447, 0.69, 14.438], [1.93, 9.57, 10.763], [4.828, 4.21, 10.513], [2.982, 5.005, 14.907], [4.598, 0.019, 7.464], [3.506, 0.895, 5.163], [0.924, 6.164, 6.837], [7.426, 4.479, 6.219], [9.435, 8.549, 8.536], [3.55, 7.219, 13.615], [8.949, 9.202, 11.996], [1.912, 10.171, 6.768], [0.801, 6.593, 8.406], [9.848, 1.529, 6.17], [5.387, 9.006, 13.025], [2.586, 5.866, 13.558], [3.828, 8.836, 5.602], [9.309, 1.268, 12.416], [4.62, 3.964, 6.275], [1.883, 3.852, 19.251], [4.808, 6.448, 8.859], [10.43, 7.528, 9.372], [3.237, 8.404, 8.121], [7.028, 2.884, 13.226], [1.038, 5.956, 13.307], [4.912, 7.208, 11.269], [4.544, 4.271, 12.064], [7.57, 10.186, 7.419], [5.846, 5.057, 12.766], [2.565, 8.672, 6.646], [0.754, 0.081, 11.204], [9.697, 3.078, 6.577], [9.41, 1.141, 14.061], [8.179, 5.237, 13.731], [7.39, 4.374, 12.633], [2.15, 1.126, 6.046], [9.974, 0.565, 7.483], [9.91, 5.659, 6.453], [6.497, 2.114, 6.806], [4.739, 4.865, 9.066], [7.138, 0.727, 6.236], [9.589, 0.036, 11.348], [8.919, 4.444, 6.925], [8.658, 4.427, 8.544], [4.135, 9.626, 8.749], [8.306, 5.456, 9.843], [5.473, 8.935, 9.42], [3.566, 3.682, 15.624], [6.092, 4.233, 8.421], [3.182, 5.038, 12.298], [2.488, 2.455, 6.942], [8.942, 10.105, 8.302], [6.124, 3.7, 6.878], [1.508, 7.546, 6.163], [8.492, 1.073, 5.391], [7.122, 6.628, 9.806], [8.927, 0.236, 9.833], [9.564, 6.424, 10.197], [3.309, 4.565, 8.407], [6.03, 0.002, 5.29], [0.724, 1.404, 5.313], [7.957, 4.48, 11.121], [3.624, 2.802, 21.019], [5.374, 3.918, 21.3], [0.127, 5.328, 20.819], [5.367, 5.289, 22.769], [1.065, 7.174, 15.73], [6.887, 0.29, 18.616], [6.981, 5.24, 18.585], [7.127, 1.335, 22.41], [7.124, 0.079, 20.828], [5.134, 3.525, 15.065], [1.873, 0.039, 22.782], [9.002, 8.286, 16.99], [7.121, 8.052, 21.011], [4.999, 1.305, 18.825], [0.152, 9.577, 17.046], [2.615, 9.813, 16.323], [0.144, 0.17, 18.758], [3.572, 2.704, 18.781], [1.634, 7.985, 17.322], [0.27, 5.246, 18.63], [3.612, 5.329, 20.819], [8.949, 3.029, 16.839], [8.878, 3.917, 21.303], [8.871, 5.292, 22.77], [7.511, 4.448, 16.694], [5.214, 4.072, 19.184], [8.879, 0.04, 22.78], [5.374, 0.04, 22.783], [5.372, 9.17, 21.31], [3.948, 5.82, 18.607], [3.621, 0.078, 20.826], [7.404, 9.418, 17.222], [0.126, 2.802, 21.021], [3.618, 6.58, 22.404], [1.874, 3.92, 21.307], [3.726, 10.088, 18.434], [0.126, 0.08, 20.822], [0.12, 8.054, 21.014], [5.378, 2.482, 22.83], [1.866, 7.733, 22.834], [10.407, 4.517, 16.79], [8.871, 4.343, 19.081], [7.654, 6.96, 17.821], [3.625, 1.333, 22.41], [9.196, 2.526, 14.937], [1.769, 9.361, 19.132], [7.834, 1.834, 17.973], [1.877, 2.482, 22.837], [5.372, 7.73, 22.832], [8.712, 7.489, 15.19], [5.135, 10.059, 17.002], [7.119, 6.583, 22.399], [0.026, 1.68, 17.401], [7.117, 5.328, 20.815], [5.835, 7.99, 17.52], [8.872, 9.17, 21.306], [0.126, 1.331, 22.41], [2.393, 1.192, 18.198], [5.329, 5.863, 17.065], [1.445, 0.943, 16.062], [7.128, 2.803, 21.016], [8.868, 7.732, 22.831], [3.726, 7.921, 17.738], [2.011, 6.31, 18.493], [1.87, 9.17, 21.307], [3.62, 8.053, 21.02], [4.5, 2.776, 12.679], [3.553, 3.986, 17.221], [1.871, 5.29, 22.781], [8.875, 2.483, 22.837], [8.917, 9.772, 19.162], [0.12, 6.584, 22.404], [4.512, 9.64, 15.015], [10.157, 5.791, 14.86], [10.247, 7.145, 18.131], [6.38, 5.664, 15.196], [2.748, 2.311, 15.434], [8.394, 0.016, 14.606], [5.468, 9.27, 19.262], [7.652, 8.843, 13.663], [5.468, 0.941, 14.396], [5.562, 6.711, 19.287]]}, "structure_after_r2SCAN": {"cell_angstrom": [10.5, 10.5, 28.0], "elements": "O Si O O O Si Si Si Si O O Si O O O O Si O O O O O O Si O Si O O O O O Si O O O O Si O O Si O O Si O Si Si O O O Si Si Si Si O Si Si O Si O O O Si Si O O O O O O O O O O Hf O O O Hf Hf Hf O O O Hf O O O O Hf Hf Hf Hf O Hf Hf O O O O O Hf Hf O O O Hf Hf Hf O O O O O O O Hf O O O O O O O Hf O O Hf Hf Hf O O Hf O O O O Hf O O O O O O Hf Gd Gd O Gd O O O Gd O O", "tags": "1001110111111100000110001101011101111010101110000101000111010000011100012222111221212111111121221122212122212222111211122112121221112211221122121111111111", "positions_angstrom": [[2.917, 9.071, 11.931], [4.524, 10.298, 5.826], [1.972, 4.996, 6.372], [3.063, 10.318, 9.758], [5.931, 8.1, 15.476], [5.58, 2.562, 13.886], [3.104, 3.962, 6.942], [4.241, 8.23, 12.372], [5.688, 7.388, 9.824], [1.065, 8.367, 10.187], [0.49, 0.914, 14.438], [1.928, 9.623, 10.751], [4.836, 4.287, 10.525], [2.954, 5.157, 14.892], [4.598, 0.019, 7.464], [3.506, 0.895, 5.163], [0.924, 6.164, 6.837], [7.426, 4.479, 6.219], [9.435, 8.549, 8.536], [3.62, 7.33, 13.617], [8.989, 9.336, 12.025], [1.912, 10.171, 6.768], [0.801, 6.593, 8.406], [9.848, 1.529, 6.17], [5.399, 9.143, 12.996], [2.595, 6.025, 13.537], [3.828, 8.836, 5.602], [9.35, 1.417, 12.393], [4.62, 3.964, 6.275], [1.92, 4.133, 19.262], [4.818, 6.468, 8.844], [10.444, 7.543, 9.372], [3.237, 8.404, 8.121], [7.032, 3.04, 13.27], [1.053, 6.184, 13.28], [4.942, 7.285, 11.265], [4.542, 4.402, 12.069], [7.57, 10.186, 7.419], [5.845, 5.19, 12.766], [2.565, 8.672, 6.646], [0.778, 0.164, 11.191], [9.697, 3.078, 6.577], [9.452, 1.349, 14.046], [8.185, 5.437, 13.711], [7.398, 4.519, 12.651], [2.15, 1.126, 6.046], [9.974, 0.565, 7.483], [9.91, 5.659, 6.453], [6.497, 2.114, 6.806], [4.741, 4.883, 9.057], [7.138, 0.727, 6.236], [9.618, 0.152, 11.342], [8.919, 4.444, 6.925], [8.658, 4.427, 8.544], [4.135, 9.626, 8.749], [8.321, 5.474, 9.836], [5.485, 8.954, 9.402], [3.557, 3.862, 15.639], [6.092, 4.233, 8.421], [3.181, 5.179, 12.285], [2.488, 2.455, 6.942], [8.942, 10.105, 8.302], [6.124, 3.7, 6.878], [1.508, 7.546, 6.163], [8.492, 1.073, 5.391], [7.136, 6.649, 9.785], [8.946, 0.273, 9.822], [9.579, 6.439, 10.197], [3.309, 4.565, 8.407], [6.03, 0.002, 5.29], [0.724, 1.404, 5.313], [7.956, 4.538, 11.134], [3.655, 3.108, 21.013], [5.405, 4.225, 21.295], [0.158, 5.635, 20.813], [5.398, 5.596, 22.764], [1.174, 7.418, 15.718], [6.887, 0.564, 18.619], [7.003, 5.5, 18.597], [7.158, 1.642, 22.404], [7.156, 0.385, 20.822], [5.128, 3.683, 15.098], [1.904, 0.346, 22.776], [9.004, 8.544, 17.043], [7.152, 8.359, 21.005], [5.016, 1.572, 18.797], [0.171, 9.826, 17.059], [2.618, 10.053, 16.392], [0.171, 0.418, 18.769], [3.595, 2.965, 18.796], [1.66, 8.233, 17.33], [0.305, 5.5, 18.636], [3.643, 5.636, 20.813], [8.975, 3.259, 16.833], [8.909, 4.224, 21.297], [8.902, 5.599, 22.764], [7.562, 4.698, 16.714], [5.238, 4.345, 19.199], [8.91, 0.346, 22.774], [5.406, 0.347, 22.777], [5.403, 9.477, 21.304], [3.969, 6.098, 18.636], [3.652, 0.384, 20.82], [7.411, 9.67, 17.269], [0.158, 3.109, 21.015], [3.649, 6.887, 22.398], [1.906, 4.226, 21.301], [3.742, 10.36, 18.42], [0.157, 0.386, 20.816], [0.151, 8.36, 21.008], [5.409, 2.789, 22.824], [1.898, 8.039, 22.828], [10.44, 4.72, 16.827], [8.902, 4.623, 19.106], [7.674, 7.216, 17.856], [3.656, 1.64, 22.404], [9.229, 2.737, 14.935], [1.794, 9.63, 19.145], [7.86, 2.094, 17.991], [1.908, 2.789, 22.831], [5.403, 8.036, 22.826], [8.737, 7.72, 15.257], [5.144, 10.299, 16.999], [7.15, 6.889, 22.393], [0.028, 1.917, 17.409], [7.148, 5.635, 20.809], [5.857, 8.243, 17.561], [8.903, 9.477, 21.3], [0.157, 1.638, 22.404], [2.407, 1.461, 18.214], [5.365, 6.102, 17.118], [1.425, 1.149, 16.094], [7.159, 3.11, 21.01], [8.899, 8.039, 22.825], [3.752, 8.169, 17.77], [2.028, 6.559, 18.482], [1.901, 9.477, 21.301], [3.651, 8.36, 21.014], [4.491, 2.922, 12.719], [3.578, 4.209, 17.226], [1.902, 5.597, 22.775], [8.906, 2.79, 22.831], [8.957, 10.013, 19.176], [0.151, 6.891, 22.398], [4.472, 9.8, 15.01], [10.192, 6.022, 14.888], [10.279, 7.378, 18.102], [6.38, 5.884, 15.204], [2.732, 2.496, 15.457], [8.443, 0.233, 14.62], [5.488, 9.559, 19.268], [7.66, 9.042, 13.69], [5.486, 1.092, 14.404], [5.583, 6.984, 19.309]]}, "run_times": ["melt and quench of 2 cells with the learned potential PET-MAD, 64 runs (154 atoms): 1,945 to 4,539 s each on 4 vCPUs (AMD EPYC, Intel Xeon).", "r²SCAN relaxation in VASP, 128 runs (154 atoms): 628 to 22,147 s each on 16 vCPUs (AMD EPYC, Intel Xeon).", "HSE06 single point in VASP, 4 runs (154 atoms): 990 to 1,889 s each on 16 vCPUs (AMD EPYC)."]}